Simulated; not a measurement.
{"material": "amorphous SiO₂/largely crystalline HfO₂ with an oxide layer of 75% Yb and 25% Ti", "family": "dipole layers between amorphous silica and largely crystalline hafnia", "design": {"dopant": "Ti", "codopant": "Yb", "share": 75}, "added_cations_1e14_per_cm2": {"Ti": 1.81, "Yb": 5.44}, "method": "Learned potentials made this structure. NEP89 quenched the two films, and PET-MAD relaxed them, and then, with every mass set to 25 u, melted the middle of the stack at 5000 K, held it at 3200 K for 4.5 ps, cooled it to 1400 K in 9 ps and then to 100 K, and relaxed it. r²SCAN in VASP at 420 eV (PAW, Γ point, dipole correction) then relaxed it for up to 12 steps, towards 0.12 eV/Å. Atoms tagged 0 stayed where the potentials put them, and those tagged 2 moved as one body. A threshold shift is the vacuum step of a blank, which is the same stack with a layer of HfO₂, less this stack's. The learned potential is poor for open 4f shells, so it melted Lu in place of Yb, and only the DFT relaxation tells the two apart. There Yb is trivalent, with its 4f electrons held in the core, so their levels are left out of the gap. Our DFT code has no PAW file of Eu, Gd or Yb with 4f in the core, so VASP calculated these cells. The undoped ones are our DFT code's.", "check_against_measurements": "This method missed its check: for six elements, differences between mean shifts were 0.32 V off, where 0.25 was allowed and predicting no change gives 0.44. That supports a large change's direction, and not its size. The other quantities are unchecked. Measured with Ti alone, in other stacks: about +0.25 V for 1 nm of its oxide (Maeng et al., Applied Physics Letters 96, 082905, 2010). No measured shift was compared for Yb.", "limits": "There is no silicon channel, gate metal or fixed charge, and the layer was put at the interface by hand. The potentials have no explicit long-range electrostatics. PET-MAD's energies favour large dipoles more than r²SCAN's do, so it probably exaggerates differences between layers. The slab's free faces can set its gap. The melt's height is fixed by an assumed volume for each oxide, which the added thickness mostly repeats.", "note": "This is one small glass. Its step scatters from glass to glass by 0.6 to 1.2 V, depending on the layer, so only the mean of many is a prediction. A state's shares are of its weight inside VASP's PAW spheres, and another division would give other shares.", "zero_of_the_shifts": "The blank only adds HfO₂ to HfO₂, which should shift nothing, yet its vacuum step lies 0.26 ± 0.05 V from that of the stack with no layer, for an unknown cause. So the zero of these shifts is unsure by about that much, and those from the blank were mostly more negative than the measured ones. This layer's mean shift is negative from the blank and positive from the stack with no layer, so the calculation doesn't show which way it moves a threshold.", "threshold_shift_of_all_cells_V": {"mean": -0.137, "standard_error": 0.068, "cells": 126, "mean_from_the_stack_with_no_layer": 0.123}, "r2SCAN": {"vacuum_step_hafnia_less_silica_eV": -0.876, "slab_gap_eV": 3.055, "highest_filled_state_shares": {"O": 0.89, "Si": 0.0, "Hf": 0.11, "Yb": 0.0, "Ti": 0.0}, "lowest_empty_state_shares": {"O": 0.09, "Si": 0.0, "Hf": 0.05, "Yb": 0.0, "Ti": 0.85}, "threshold_shift_V": -0.214, "largest_force_left_eV_per_angstrom": 0.165, "dopants": {"Ti": {"effective_coordination_number": 4.3, "oxygen_bond_angstrom": 1.882, "share_of_its_oxygens_on_Si": 0.4, "share_of_its_oxygens_on_Hf": 0.5}, "Yb": {"effective_coordination_number": 5.43, "oxygen_bond_angstrom": 2.207, "share_of_its_oxygens_on_Si": 0.6, "share_of_its_oxygens_on_Hf": 0.48}}, "Si_O_Si_bridges": 40, "oxygens_on_one_Si": 17, "O_O_bonds": 0}, "structure_from_the_learned_potentials": {"cell_angstrom": [10.5, 10.5, 29.0], "elements": "O O O Si O O Si Si O O O O O O Si O O Si Si O O O Si O O Si Si Si Si O O O Si Si O O O O O O O O O Si O Si O O O O O O Si Si Si O Si O Si O Si O O Si O Si Si O O O O O O O Hf Hf O O O Hf O O O Hf O Hf Hf O O O O Hf O Hf O O Hf O Hf O Hf O O Hf O Hf O O O O O O Hf O O O O Hf Hf Hf O O O O O Hf O Hf O O O Hf Hf Hf O O Hf O Hf O O O O O Yb O Yb Ti Yb O O O Yb O O O Yb O O O O O Yb O Ti", "tags": "010101000100110001111001111100000010100001110011001100111000000011110011212111122111122221111111211112222122122221112211222111121211211221221121111111111111111111111", "positions_angstrom": [[1.491, 1.993, 8.758], [2.079, 4.206, 10.136], [9.067, 2.102, 5.252], [1.159, 10.189, 12.496], [9.126, 8.83, 7.409], [2.137, 4.657, 14.444], [10.117, 4.784, 8.133], [3.852, 3.66, 6.421], [1.049, 8.034, 7.476], [5.01, 8.194, 10.21], [8.272, 7.332, 5.409], [5.706, 0.946, 7.979], [7.248, 2.159, 9.772], [0.262, 10.186, 8.913], [5.2, 6.271, 7.035], [8.322, 10.027, 5.214], [3.523, 3.583, 7.981], [0.562, 1.022, 9.756], [0.755, 4.69, 10.918], [0.571, 3.832, 12.282], [6.99, 6.055, 10.238], [2.605, 4.09, 5.508], [10.39, 8.672, 8.412], [1.32, 0.636, 11.159], [8.308, 0.096, 15.558], [8.339, 1.994, 11.084], [5.768, 6.811, 10.97], [1.573, 3.405, 13.52], [1.323, 4.971, 5.883], [8.034, 4.657, 5.606], [4.728, 7.453, 6.029], [4.507, 6.543, 8.483], [7.152, 0.854, 8.73], [3.943, 8.838, 6.325], [2.454, 7.721, 9.952], [4.949, 4.838, 6.331], [10.102, 4.667, 9.746], [9.481, 3.463, 7.429], [6.614, 1.457, 5.533], [8.233, 0.871, 7.511], [0.058, 4.29, 5.143], [7.248, 10.079, 9.645], [2.815, 2.609, 12.783], [3.823, 7.865, 9.136], [1.112, 4.947, 7.511], [1.286, 8.006, 5.864], [9.745, 1.83, 10.267], [3.841, 2.395, 10.225], [4.82, 10.1, 5.898], [6.773, 6.34, 7.296], [7.945, 3.376, 11.85], [10.312, 7.774, 9.74], [9.26, 3.594, 5.812], [5.319, 1.043, 6.388], [2.69, 3.024, 9.241], [4.34, 6.322, 15.978], [4.067, 2.172, 11.838], [9.29, 6.03, 7.494], [9.034, 8.709, 5.785], [0.013, 8.662, 5.135], [8.076, 6.075, 6.412], [2.578, 8.879, 5.475], [1.52, 6.485, 5.386], [8.101, 0.973, 5.888], [6.235, 7.726, 12.22], [1.064, 7.614, 10.772], [7.481, 1.401, 16.123], [0.94, 6.183, 11.46], [3.565, 8.89, 7.904], [4.25, 2.17, 5.992], [4.562, 0.619, 12.003], [8.055, 0.708, 12.038], [6.972, 5.399, 23.158], [7.28, 7.668, 19.32], [4.259, 5.636, 23.258], [4.038, 10.32, 19.38], [6.016, 1.652, 15.054], [2.056, 0.561, 19.674], [0.754, 2.515, 14.588], [4.376, 1.734, 23.298], [8.283, 0.285, 23.3], [8.721, 9.482, 18.257], [8.081, 4.925, 17.196], [9.285, 8.251, 19.639], [3.759, 1.404, 18.152], [7.041, 7.327, 22.472], [1.477, 3.592, 21.689], [5.338, 7.349, 23.691], [0.057, 3.517, 23.277], [4.55, 8.729, 15.079], [6.345, 0.617, 17.22], [3.387, 8.115, 16.549], [2.398, 10.329, 13.511], [1.391, 0.571, 15.295], [8.147, 1.412, 20.784], [6.158, 3.275, 17.453], [9.634, 9.107, 23.093], [2.524, 3.527, 19.962], [4.162, 4.788, 19.506], [5.966, 0.32, 19.752], [6.984, 2.089, 19.101], [8.1, 8.085, 23.865], [8.386, 6.209, 21.327], [9.25, 5.136, 22.852], [5.767, 1.983, 21.865], [1.898, 2.275, 18.5], [2.79, 2.143, 22.216], [4.97, 5.423, 21.443], [0.701, 7.633, 19.965], [2.405, 5.049, 22.695], [3.054, 0.026, 23.457], [8.559, 9.04, 21.383], [6.461, 3.905, 21.71], [2.101, 6.374, 17.122], [3.421, 9.547, 21.126], [0.546, 3.988, 18.204], [10.333, 6.796, 23.338], [4.249, 8.963, 22.927], [6.84, 9.009, 17.822], [4.699, 2.265, 16.566], [4.707, 3.684, 23.772], [5.567, 0.044, 23.418], [8.094, 3.323, 22.756], [7.697, 3.917, 20.028], [9.55, 6.477, 18.612], [7.762, 5.657, 19.032], [4.485, 8.874, 18.084], [9.461, 1.828, 22.634], [3.25, 3.81, 17.479], [0.282, 0.379, 23.245], [0.752, 1.559, 17.0], [6.203, 5.239, 16.453], [6.903, 0.143, 21.792], [1.028, 5.913, 18.821], [6.541, 9.88, 13.604], [2.953, 7.377, 23.153], [1.763, 0.247, 21.724], [5.338, 3.27, 19.922], [1.369, 6.854, 21.946], [5.874, 8.798, 21.524], [0.389, 1.882, 21.16], [0.23, 5.171, 21.185], [0.911, 8.823, 22.061], [6.777, 7.554, 16.535], [4.541, 0.104, 14.145], [8.195, 2.672, 15.211], [6.807, 3.477, 13.793], [3.123, 4.97, 15.959], [9.761, 3.226, 16.618], [10.461, 0.052, 13.57], [5.677, 5.694, 18.474], [4.773, 5.588, 11.257], [6.197, 4.163, 10.548], [3.263, 1.286, 15.466], [2.666, 6.092, 20.039], [8.602, 8.41, 13.87], [6.224, 9.792, 11.437], [8.364, 1.93, 17.566], [4.72, 3.981, 15.406], [5.339, 3.071, 12.261], [6.825, 5.474, 14.548], [1.908, 9.353, 16.223], [6.597, 7.721, 14.33], [0.979, 8.692, 11.945], [8.477, 10.112, 13.786]]}, "structure_after_r2SCAN": {"cell_angstrom": [10.5, 10.5, 29.0], "elements": "O O O Si O O Si Si O O O O O O Si O O Si Si O O O Si O O Si Si Si Si O O O Si Si O O O O O O O O O Si O Si O O O O O O Si Si Si O Si O Si O Si O O Si O Si Si O O O O O O O Hf Hf O O O Hf O O O Hf O Hf Hf O O O O Hf O Hf O O Hf O Hf O Hf O O Hf O Hf O O O O O O Hf O O O O Hf Hf Hf O O O O O Hf O Hf O O O Hf Hf Hf O O Hf O Hf O O O O O Yb O Yb Ti Yb O O O Yb O O O Yb O O O O O Yb O Ti", "tags": "010101000100110001111001111100000010100001110011001100111000000011110011212111122111122221111111211112222122122221112211222111121211211221221121111111111111111111111", "positions_angstrom": [[1.491, 1.993, 8.758], [2.121, 4.217, 10.121], [9.067, 2.102, 5.252], [1.23, 10.192, 12.485], [9.126, 8.83, 7.409], [2.316, 4.664, 14.318], [10.117, 4.784, 8.133], [3.852, 3.66, 6.421], [1.049, 8.034, 7.476], [5.038, 8.188, 10.206], [8.272, 7.332, 5.409], [5.706, 0.946, 7.979], [7.267, 2.144, 9.764], [0.274, 10.183, 8.903], [5.2, 6.271, 7.035], [8.322, 10.027, 5.214], [3.523, 3.583, 7.981], [0.582, 1.012, 9.747], [0.795, 4.688, 10.91], [0.646, 3.808, 12.263], [6.992, 6.016, 10.028], [2.605, 4.09, 5.508], [10.39, 8.672, 8.412], [1.357, 0.627, 11.136], [8.374, 0.051, 15.53], [8.387, 2.013, 11.061], [5.874, 6.804, 10.887], [1.686, 3.4, 13.475], [1.323, 4.971, 5.883], [8.034, 4.657, 5.606], [4.728, 7.453, 6.029], [4.507, 6.543, 8.483], [7.152, 0.854, 8.73], [3.943, 8.838, 6.325], [2.468, 7.73, 9.961], [4.949, 4.838, 6.331], [10.132, 4.665, 9.746], [9.481, 3.463, 7.429], [6.614, 1.457, 5.533], [8.233, 0.871, 7.511], [0.058, 4.29, 5.143], [7.295, 10.056, 9.6], [2.876, 2.542, 12.73], [3.832, 7.868, 9.143], [1.112, 4.947, 7.511], [1.286, 8.006, 5.864], [9.778, 1.844, 10.238], [3.863, 2.363, 10.186], [4.82, 10.1, 5.898], [6.773, 6.34, 7.296], [7.988, 3.411, 11.785], [10.319, 7.778, 9.745], [9.26, 3.594, 5.812], [5.319, 1.043, 6.388], [2.699, 3.012, 9.236], [4.596, 6.307, 15.958], [4.128, 2.12, 11.789], [9.29, 6.03, 7.494], [9.034, 8.709, 5.785], [0.013, 8.662, 5.135], [8.076, 6.075, 6.412], [2.578, 8.879, 5.475], [1.52, 6.485, 5.386], [8.101, 0.973, 5.888], [6.499, 7.699, 12.075], [1.073, 7.617, 10.778], [7.618, 1.43, 16.036], [0.964, 6.18, 11.456], [3.565, 8.89, 7.904], [4.25, 2.17, 5.992], [4.644, 0.577, 11.948], [8.106, 0.728, 12.005], [7.234, 5.417, 22.988], [7.552, 7.693, 19.148], [4.522, 5.654, 23.088], [4.284, 10.34, 19.22], [6.145, 1.618, 14.95], [2.282, 0.553, 19.527], [0.886, 2.542, 14.586], [4.639, 1.752, 23.127], [8.546, 0.303, 23.13], [8.963, 9.521, 18.12], [8.315, 4.932, 17.065], [9.538, 8.267, 19.472], [3.964, 1.45, 18.067], [7.304, 7.345, 22.301], [1.74, 3.61, 21.518], [5.6, 7.367, 23.52], [0.32, 3.534, 23.107], [4.675, 8.65, 14.944], [6.493, 0.683, 17.158], [3.582, 8.087, 16.466], [2.503, 10.312, 13.462], [1.548, 0.563, 15.275], [8.396, 1.435, 20.62], [6.358, 3.281, 17.282], [9.896, 9.125, 22.923], [2.77, 3.589, 19.791], [4.427, 4.842, 19.397], [6.202, 0.324, 19.622], [7.201, 2.101, 18.972], [8.362, 8.103, 23.694], [8.649, 6.227, 21.156], [9.512, 5.154, 22.681], [6.029, 2.001, 21.694], [2.086, 2.275, 18.402], [3.053, 2.161, 22.045], [5.232, 5.441, 21.273], [0.936, 7.622, 19.823], [2.668, 5.067, 22.524], [3.317, 0.043, 23.287], [8.821, 9.058, 21.212], [6.724, 3.923, 21.539], [2.314, 6.37, 17.0], [3.686, 9.585, 20.968], [0.744, 3.981, 18.076], [10.595, 6.814, 23.167], [4.512, 8.981, 22.757], [7.097, 9.045, 17.682], [4.854, 2.279, 16.457], [4.969, 3.702, 23.602], [5.83, 0.062, 23.247], [8.357, 3.341, 22.586], [7.929, 3.935, 19.865], [9.81, 6.485, 18.461], [8.028, 5.681, 18.894], [4.722, 8.9, 17.929], [9.723, 1.846, 22.464], [3.443, 3.795, 17.304], [0.544, 0.397, 23.074], [0.929, 1.542, 16.945], [6.427, 5.212, 16.362], [7.166, 0.161, 21.621], [1.25, 5.885, 18.711], [6.639, 9.832, 13.547], [3.215, 7.395, 22.983], [2.026, 0.265, 21.554], [5.574, 3.298, 19.766], [1.632, 6.872, 21.776], [6.137, 8.816, 21.354], [0.648, 1.92, 20.986], [0.496, 5.182, 21.009], [1.174, 8.841, 21.89], [7.014, 7.609, 16.398], [4.643, 0.052, 14.09], [8.331, 2.661, 15.094], [6.858, 3.456, 13.733], [3.339, 4.972, 15.832], [9.955, 3.23, 16.48], [10.565, 0.09, 13.576], [5.957, 5.691, 18.36], [4.904, 5.6, 11.318], [6.232, 4.136, 10.49], [3.414, 1.283, 15.396], [2.92, 6.134, 19.892], [8.746, 8.405, 13.802], [6.328, 9.762, 11.402], [8.555, 1.947, 17.445], [4.934, 3.973, 15.249], [5.397, 3.029, 12.188], [7.001, 5.466, 14.445], [2.135, 9.373, 16.176], [6.743, 7.67, 14.222], [0.995, 8.697, 11.946], [8.577, 10.112, 13.751]]}, "run_times": ["melt and quench of 2 cells with the learned potential PET-MAD, 64 runs (165 atoms): 2,220 to 6,643 s each on 4 vCPUs (AMD EPYC, Intel Xeon).", "r²SCAN relaxation in VASP, 127 runs (165 atoms): 1,233 to 15,288 s each on 16 vCPUs (AMD EPYC, Intel Xeon).", "HSE06 single point in VASP, 4 runs (165 atoms): 1,239 to 1,842 s each on 16 vCPUs (AMD EPYC, Intel Xeon)."]}